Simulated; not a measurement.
{"material": "amorphous SiO₂/largely crystalline HfO₂ with an oxide layer of 75% Ga and 25% Al", "family": "dipole layers between amorphous silica and largely crystalline hafnia", "design": {"dopant": "Al", "codopant": "Ga", "share": 75}, "added_cations_1e14_per_cm2": {"Al": 1.81, "Ga": 5.44}, "method": "Learned potentials made this structure. NEP89 quenched the two films, and PET-MAD relaxed them, and then, with every mass set to 25 u, melted the middle of the stack at 5000 K, held it at 3200 K for 4.5 ps, cooled it to 1400 K in 9 ps and then to 100 K, and relaxed it. r²SCAN at 500 eV (PAW, Γ point, dipole correction) then relaxed it for up to 12 steps, towards 0.12 eV/Å. Atoms tagged 0 stayed where the potentials put them, and those tagged 2 moved as one body. The undoped stacks' and crystalline oxides' values were calculated beforehand in the DFT code, with the same PAW files. A threshold shift is the vacuum step of a blank, which is the same stack with a layer of HfO₂, less this stack's.", "check_against_measurements": "This method missed its check: for six elements, differences between mean shifts were 0.32 V off, where 0.25 was allowed and predicting no change gives 0.44. That supports a large change's direction, and not its size. The other quantities are unchecked. Measured with Al alone, in other stacks: +40 mV for each 10¹⁴/cm² (Suarez-Segovia et al., IEEE Electron Device Letters), and +0.12 V for 0.56 nm of its oxide (Zheng et al., IEEE Transactions on Electron Devices, 2022). No measured shift was compared for Ga.", "limits": "There is no silicon channel, gate metal or fixed charge, and the layer was put at the interface by hand. The potentials have no explicit long-range electrostatics. PET-MAD's energies favour large dipoles more than r²SCAN's do, so it probably exaggerates differences between layers. The slab's free faces can set its gap. The melt's height is fixed by an assumed volume for each oxide, which the added thickness mostly repeats.", "note": "This is one small glass. Its step scatters from glass to glass by 0.6 to 1.2 V, depending on the layer, so only the mean of many is a prediction. A state's shares are as the DFT code divides it among the atoms, and another division would give other shares.", "zero_of_the_shifts": "The blank only adds HfO₂ to HfO₂, which should shift nothing, yet its vacuum step lies 0.26 ± 0.05 V from that of the stack with no layer, for an unknown cause. So the zero of these shifts is unsure by about that much, and those from the blank were mostly more negative than the measured ones.", "threshold_shift_of_all_cells_V": {"mean": 0.098, "standard_error": 0.073, "cells": 128, "mean_from_the_stack_with_no_layer": 0.363}, "r2SCAN": {"vacuum_step_hafnia_less_silica_eV": -1.268, "slab_gap_eV": 4.187, "highest_filled_state_shares": {"Si": 0.0, "O": 0.95, "Hf": 0.03, "Ga": 0.01, "Al": 0.0}, "lowest_empty_state_shares": {"Si": 0.0, "O": 0.4, "Hf": 0.6, "Ga": 0.0, "Al": 0.0}, "threshold_shift_V": -0.105, "largest_force_left_eV_per_angstrom": 0.049, "dopants": {"Al": {"effective_coordination_number": 5.14, "oxygen_bond_angstrom": 1.872, "share_of_its_oxygens_on_Si": 0.0, "share_of_its_oxygens_on_Hf": 1.0}, "Ga": {"effective_coordination_number": 3.84, "oxygen_bond_angstrom": 1.852, "share_of_its_oxygens_on_Si": 0.42, "share_of_its_oxygens_on_Hf": 0.53}}, "Si_O_Si_bridges": 43, "oxygens_on_one_Si": 10, "O_O_bonds": 0}, "structure_from_the_learned_potentials": {"cell_angstrom": [10.5, 10.5, 29.0], "elements": "Si Si Si O Si O Si O O O O Si Si Si Si O O Si O Si Si O O Si O Si O O Si O O Si O Si O Si Si O Si Si Si O O O O O O O O Si O O O O Si O O O O O O O O O O O O O O O O O O Hf Hf O O O O O O O O O Hf O O O O O O O O Hf O O O Hf O Hf O O Hf O Hf Hf Hf O O O Hf O O Hf Hf O O Hf O O Hf Hf O O O Hf Hf O O Hf Hf O Hf O O O O Hf Hf O O Hf O O O O Ga O O O Ga Al O Ga O Al O Ga Ga O Ga O O O", "tags": "10111100011101110101110110100110100001000111000001010100100100000101011121111211211122212221211122121122112222222211222211212111121121211212122111111111111111111111", "positions_angstrom": [[2.932, 6.671, 11.736], [4.583, 10.281, 6.399], [5.67, 5.846, 11.347], [2.598, 0.307, 12.668], [9.14, 9.102, 11.786], [8.1, 3.842, 10.42], [7.96, 3.932, 8.784], [3.571, 0.845, 5.641], [2.392, 4.998, 7.903], [0.976, 1.745, 11.124], [5.827, 6.707, 9.986], [8.535, 6.388, 12.081], [2.43, 1.911, 6.158], [2.48, 1.311, 11.457], [4.984, 2.734, 10.817], [3.086, 0.649, 10.124], [4.439, 0.126, 8.002], [9.361, 7.372, 15.981], [9.932, 1.533, 7.657], [8.28, 3.604, 12.007], [9.979, 1.218, 11.399], [4.44, 6.328, 12.244], [4.771, 2.489, 9.179], [3.372, 9.394, 13.058], [5.419, 4.267, 11.013], [3.667, 1.329, 8.803], [3.001, 6.533, 10.101], [2.744, 3.464, 5.729], [8.448, 7.494, 6.955], [4.893, 9.466, 12.561], [3.194, 9.316, 14.641], [3.612, 7.319, 6.686], [7.98, 8.154, 15.724], [7.721, 10.218, 6.217], [0.664, 5.128, 6.037], [2.115, 6.365, 8.734], [6.062, 6.389, 8.424], [9.292, 2.39, 12.249], [2.249, 4.91, 6.278], [8.604, 1.15, 8.511], [9.87, 1.815, 6.053], [3.425, 2.712, 11.652], [10.096, 8.66, 10.527], [8.804, 6.45, 10.481], [9.361, 3.34, 5.716], [0.924, 1.578, 5.588], [7.606, 2.42, 8.326], [9.434, 7.773, 8.233], [8.337, 8.736, 5.915], [9.902, 7.314, 9.664], [4.711, 6.505, 7.564], [5.853, 1.55, 11.426], [7.852, 10.403, 7.83], [9.946, 10.401, 12.343], [9.651, 4.77, 6.459], [9.295, 4.494, 8.032], [0.649, 6.357, 9.394], [6.132, 10.405, 5.872], [3.072, 6.178, 5.629], [7.064, 3.406, 13.031], [4.128, 8.732, 6.099], [7.008, 7.414, 7.649], [8.808, 6.131, 6.125], [6.715, 4.896, 8.414], [2.352, 7.602, 7.695], [2.024, 5.49, 12.403], [8.712, 0.802, 5.474], [2.589, 8.161, 12.277], [2.51, 1.845, 7.785], [9.136, 0.978, 10.03], [6.971, 6.104, 12.27], [9.203, 4.929, 12.573], [8.678, 1.662, 23.453], [3.029, 6.883, 19.424], [10.284, 4.372, 14.494], [9.525, 6.146, 14.945], [1.675, 3.35, 18.017], [8.648, 3.413, 21.498], [2.85, 9.641, 17.428], [6.493, 2.299, 16.132], [0.993, 8.648, 23.526], [4.641, 8.533, 19.831], [9.53, 5.149, 19.674], [0.026, 0.05, 18.25], [4.802, 5.15, 21.983], [8.682, 8.655, 23.462], [8.645, 10.402, 21.506], [0.1, 8.395, 16.123], [5.922, 3.404, 21.686], [3.432, 1.655, 23.465], [8.651, 6.913, 21.497], [4.57, 1.852, 19.838], [0.678, 6.907, 21.697], [3.14, 3.394, 19.448], [8.433, 0.353, 16.723], [4.384, 6.727, 17.877], [3.434, 8.646, 23.453], [7.392, 6.904, 23.079], [2.133, 1.427, 19.369], [10.058, 5.159, 21.984], [3.744, 3.829, 14.674], [7.4, 1.468, 19.058], [7.386, 3.408, 23.079], [3.399, 6.884, 21.505], [8.507, 7.04, 19.302], [3.469, 10.392, 19.377], [10.058, 8.654, 21.996], [3.392, 10.407, 21.508], [3.393, 3.395, 21.499], [3.432, 5.142, 23.459], [10.059, 1.656, 21.991], [0.991, 1.657, 23.521], [0.989, 5.156, 23.517], [7.39, 10.406, 23.087], [5.688, 8.397, 18.062], [5.188, 10.495, 18.279], [0.67, 3.406, 21.7], [2.143, 10.402, 23.096], [6.243, 8.652, 23.51], [0.671, 10.404, 21.713], [5.638, 2.04, 17.843], [0.53, 5.105, 18.086], [6.237, 5.155, 23.508], [6.696, 6.537, 18.639], [8.679, 5.163, 23.45], [8.378, 3.222, 19.38], [2.468, 2.995, 15.971], [0.932, 4.646, 16.097], [4.295, 3.746, 17.769], [2.142, 6.898, 23.09], [1.067, 8.865, 17.794], [2.123, 8.739, 19.629], [4.801, 1.656, 21.989], [9.79, 8.584, 19.8], [6.239, 1.661, 23.512], [9.888, 1.742, 19.899], [7.523, 8.889, 18.763], [4.81, 8.65, 21.986], [8.774, 10.434, 19.231], [5.917, 10.405, 21.702], [0.858, 1.643, 16.42], [2.142, 3.402, 23.088], [5.924, 6.9, 21.688], [4.488, 5.136, 19.926], [9.107, 7.746, 12.736], [1.494, 6.86, 17.984], [7.338, 9.861, 15.582], [3.827, 1.504, 16.434], [7.094, 0.479, 14.038], [1.353, 3.194, 13.98], [6.342, 10.493, 12.324], [0.685, 1.775, 18.375], [9.372, 6.587, 17.508], [3.947, 10.202, 16.011], [6.679, 3.888, 18.565], [5.433, 5.218, 18.417], [9.626, 3.073, 17.801], [2.823, 4.035, 13.163], [9.521, 1.757, 16.323], [8.993, 2.913, 14.987], [7.192, 2.333, 14.494], [1.913, 5.125, 19.679], [5.627, 9.302, 16.159], [7.624, 9.512, 11.479]]}, "structure_after_r2SCAN": {"cell_angstrom": [10.5, 10.5, 29.0], "elements": "Si Si Si O Si O Si O O O O Si Si Si Si O O Si O Si Si O O Si O Si O O Si O O Si O Si O Si Si O Si Si Si O O O O O O O O Si O O O O Si O O O O O O O O O O O O O O O O O O Hf Hf O O O O O O O O O Hf O O O O O O O O Hf O O O Hf O Hf O O Hf O Hf Hf Hf O O O Hf O O Hf Hf O O Hf O O Hf Hf O O O Hf Hf O O Hf Hf O Hf O O O O Hf Hf O O Hf O O O O Ga O O O Ga Al O Ga O Al O Ga Ga O Ga O O O", "tags": "10111100011101110101110110100110100001000111000001010100100100000101011121111211211122212221211122121122112222222211222211212111121121211212122111111111111111111111", "positions_angstrom": [[2.929, 6.711, 11.698], [4.583, 10.281, 6.399], [5.66, 5.873, 11.344], [2.58, 0.35, 12.656], [9.14, 9.118, 11.755], [8.096, 3.858, 10.404], [7.96, 3.932, 8.784], [3.571, 0.845, 5.641], [2.392, 4.998, 7.903], [0.966, 1.767, 11.087], [5.829, 6.727, 9.981], [8.528, 6.408, 12.068], [2.43, 1.911, 6.158], [2.468, 1.339, 11.434], [4.98, 2.76, 10.806], [3.078, 0.649, 10.118], [4.439, 0.126, 8.002], [9.354, 7.375, 15.885], [9.932, 1.533, 7.657], [8.289, 3.625, 11.979], [9.979, 1.228, 11.382], [4.431, 6.376, 12.232], [4.771, 2.489, 9.179], [3.353, 9.421, 12.986], [5.395, 4.3, 11.001], [3.667, 1.329, 8.803], [3.026, 6.54, 10.072], [2.744, 3.464, 5.729], [8.448, 7.494, 6.955], [4.864, 9.506, 12.462], [3.19, 9.288, 14.563], [3.612, 7.319, 6.686], [7.935, 8.127, 15.704], [7.721, 10.218, 6.217], [0.664, 5.128, 6.037], [2.115, 6.365, 8.734], [6.062, 6.389, 8.424], [9.29, 2.403, 12.223], [2.249, 4.91, 6.278], [8.604, 1.15, 8.511], [9.87, 1.815, 6.053], [3.418, 2.732, 11.61], [10.121, 8.668, 10.518], [8.792, 6.474, 10.468], [9.361, 3.34, 5.716], [0.924, 1.578, 5.588], [7.606, 2.42, 8.326], [9.434, 7.773, 8.233], [8.337, 8.736, 5.915], [9.908, 7.321, 9.662], [4.711, 6.505, 7.564], [5.865, 1.589, 11.413], [7.852, 10.403, 7.83], [9.947, 10.412, 12.326], [9.651, 4.77, 6.459], [9.295, 4.494, 8.032], [0.653, 6.359, 9.399], [6.132, 10.405, 5.872], [3.072, 6.178, 5.629], [7.066, 3.443, 12.986], [4.128, 8.732, 6.099], [7.008, 7.414, 7.649], [8.808, 6.131, 6.125], [6.715, 4.896, 8.414], [2.352, 7.602, 7.695], [2.008, 5.535, 12.346], [8.712, 0.802, 5.474], [2.568, 8.208, 12.188], [2.51, 1.845, 7.785], [9.129, 0.972, 10.025], [6.966, 6.12, 12.264], [9.211, 4.946, 12.523], [8.706, 1.677, 23.284], [3.078, 6.905, 19.258], [10.295, 4.375, 14.418], [9.52, 6.158, 14.843], [1.676, 3.372, 17.9], [8.675, 3.428, 21.33], [2.794, 9.656, 17.32], [6.488, 2.278, 16.001], [1.021, 8.663, 23.358], [4.664, 8.53, 19.658], [9.56, 5.151, 19.53], [0.022, 0.116, 18.068], [4.83, 5.166, 21.814], [8.709, 8.67, 23.294], [8.673, 10.417, 21.338], [0.055, 8.438, 16.041], [5.95, 3.419, 21.518], [3.46, 1.67, 23.296], [8.678, 6.928, 21.329], [4.589, 1.865, 19.673], [0.705, 6.922, 21.529], [3.166, 3.411, 19.294], [8.426, 0.33, 16.613], [4.426, 6.735, 17.699], [3.461, 8.661, 23.284], [7.419, 6.919, 22.91], [2.154, 1.445, 19.218], [10.086, 5.174, 21.816], [3.754, 3.85, 14.57], [7.414, 1.485, 18.925], [7.414, 3.423, 22.91], [3.426, 6.899, 21.336], [8.522, 7.052, 19.167], [3.474, 10.4, 19.218], [10.086, 8.669, 21.827], [3.42, 10.422, 21.34], [3.421, 3.41, 21.33], [3.459, 5.157, 23.29], [10.086, 1.671, 21.822], [1.019, 1.672, 23.353], [1.016, 5.171, 23.348], [7.417, 10.421, 22.918], [5.727, 8.388, 17.9], [5.201, 10.484, 18.134], [0.698, 3.421, 21.532], [2.17, 10.417, 22.928], [6.27, 8.667, 23.342], [0.699, 10.418, 21.544], [5.654, 2.037, 17.712], [0.573, 5.145, 17.964], [6.265, 5.17, 23.34], [6.74, 6.531, 18.466], [8.706, 5.178, 23.281], [8.404, 3.243, 19.215], [2.494, 3.002, 15.866], [0.966, 4.671, 15.982], [4.304, 3.764, 17.606], [2.169, 6.913, 22.921], [1.011, 8.864, 17.745], [2.145, 8.743, 19.526], [4.829, 1.671, 21.82], [9.871, 8.592, 19.563], [6.267, 1.676, 23.343], [9.908, 1.761, 19.748], [7.53, 8.887, 18.698], [4.837, 8.665, 21.818], [8.774, 10.464, 19.047], [5.945, 10.42, 21.534], [0.905, 1.665, 16.26], [2.17, 3.417, 22.919], [5.951, 6.915, 21.52], [4.533, 5.154, 19.752], [9.096, 7.772, 12.715], [1.552, 6.879, 17.823], [7.325, 9.847, 15.47], [3.83, 1.502, 16.335], [7.122, 0.467, 13.937], [1.351, 3.208, 13.863], [6.334, 10.498, 12.245], [0.699, 1.809, 18.238], [9.41, 6.573, 17.392], [3.922, 10.196, 15.926], [6.7, 3.892, 18.403], [5.466, 5.225, 18.231], [9.645, 3.034, 17.648], [2.811, 4.072, 13.077], [9.566, 1.697, 16.188], [9.014, 2.896, 14.896], [7.225, 2.321, 14.395], [1.954, 5.154, 19.54], [5.61, 9.3, 16.013], [7.628, 9.518, 11.421]]}, "run_times": ["melt and quench of 2 cells with the learned potential PET-MAD, 64 runs (164 atoms): 2,758 to 4,999 s each on 4 vCPUs (AMD EPYC, Intel Xeon).", "r²SCAN relaxation, 128 runs (164 atoms): 114 to 558 s each on 16 vCPUs (AMD EPYC, Intel Xeon).", "HSE06 single point, 4 runs (164 atoms): 427 to 525 s each on 16 vCPUs (AMD EPYC)."]}